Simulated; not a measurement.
{"formula": "HgAl2Se4", "space_group": "I-4", "property": "Raman spectrum", "method": {"name": "harmonic modes at Γ, from force constants, Born charges and Raman tensors by perturbation theory in r²SCAN, with Placzek's formula for a powder's areas at 532 nm and 300 K, off resonance", "program": "The DFT code, with our own scripts for the modes, their symmetries and their areas", "known_error": "In our tests on 40 insulators, half of 110 measured Raman lines were met within 1.4%, and nine in ten within 7%; the line of largest area was the one that is measured strongest in 8 of 10 crystals (whose spectra we took from memory), and no efficiency was set against a measured one."}, "notes": ["Strongest means of largest area. Widths aren't calculated, and a narrow line may stand taller.", "Only a few kinds of bond are examined in naming a mode's motion, so it may also stretch others.", "Stability away from Γ wasn't calculated.", "The values leave out spin–orbit coupling.", "The remaining notes are on the crystal's structure and ground state.", "The gap in r²SCAN is typically 20 to 30% too narrow, by our tests.", "With spin–orbit coupling a gap in r²SCAN is usually too narrow, so it needn't be nearer the real one than the gap without."], "caution": "Some of these results are doubtful; see the notes after them.", "structure": {"cell": {"a": 5.811, "c": 10.819}, "sites": [["Hg", "2a", 0, 0, 0], ["Al", "2b", 0, 0, 0.5], ["Al", "2c", 0, 0.5, 0.25], ["Se", "8g", 0.2279, 0.2307, 0.6377]], "relaxed_in": "r²SCAN", "starting_structure": "a measured one from the Crystallography Open Database"}, "values": {"lines_allowed_by_symmetry": 13, "strongest_line_cm-1": 133, "strongest_line_percent_of_area": 55, "strongest_line_efficiency_1e-9_per_cm_per_sr": 2200, "total_efficiency_1e-9_per_cm_per_sr": 4100, "lines": [{"frequency_cm-1": 50, "symmetry": "E", "area_percent_of_strongest": null, "kinetic_energy_and_motion": "Se 48%, Hg 46%"}, {"frequency_cm-1": 53, "symmetry": "B", "area_percent_of_strongest": 41, "kinetic_energy_and_motion": "Hg 55%, Se 34%"}, {"frequency_cm-1": 118, "symmetry": "E", "area_percent_of_strongest": 11, "kinetic_energy_and_motion": "Se 79%, Al 15%"}, {"frequency_cm-1": 130, "symmetry": "B", "area_percent_of_strongest": 1, "kinetic_energy_and_motion": "Se 87%"}, {"frequency_cm-1": 133, "symmetry": "A", "area_percent_of_strongest": 100, "kinetic_energy_and_motion": "Se 100%"}, {"frequency_cm-1": 157, "symmetry": "E", "area_percent_of_strongest": 2, "kinetic_energy_and_motion": "Se 82%"}, {"frequency_cm-1": 177, "symmetry": "B", "area_percent_of_strongest": 6, "kinetic_energy_and_motion": "Se 87%"}, {"frequency_cm-1": 177, "symmetry": "A", "area_percent_of_strongest": 16, "kinetic_energy_and_motion": "Se 100%"}, {"frequency_cm-1": 212, "symmetry": "A", "area_percent_of_strongest": 3, "kinetic_energy_and_motion": "Se 100%"}, {"frequency_cm-1": 309, "symmetry": "B", "area_percent_of_strongest": "<1", "kinetic_energy_and_motion": "Al 77%, Se 23%; stretches Al–Se"}, {"frequency_cm-1": 332, "symmetry": "E", "area_percent_of_strongest": 1, "kinetic_energy_and_motion": "Al 79%, Se 21%; stretches Al–Se"}, {"frequency_cm-1": 365, "symmetry": "E", "area_percent_of_strongest": "<1", "kinetic_energy_and_motion": "Al 86%; stretches Al–Se"}, {"frequency_cm-1": 374, "symmetry": "B", "area_percent_of_strongest": 1, "kinetic_energy_and_motion": "Al 86%; stretches Al–Se"}], "optical_modes_by_where_symmetry_allows_them": {"Raman": "3A", "Raman and infrared": "5B + 5E"}, "mean_electronic_permittivity": 6.36}, "ground_state": {"method": "r²SCAN", "program": "dft", "energy_above_hull_meV_per_atom": 0, "magnetic_order": "none"}, "notes_on_the_results": {"notes": ["Its lines under 50 cm⁻¹ aren't counted among the strongest, in the shares or in the efficiencies. They lie close to the laser's own line, and their areas go nearly as the inverse square of an unsure frequency. As calculated, and in percent of the strongest line above 50 cm⁻¹, the area is 67 at 50 cm⁻¹.", "In the vibration at 133 cm⁻¹, with the largest move of an atom taken as 0.1 Å, the first-order changes of length include +0.03 to +0.04 Å for Al–Se (2.40 Å long) and +0.04 Å for Hg–Se (2.68 Å long).", "With a least direct gap of only 1.94 eV in r²SCAN, the Raman strengths are rough, and in our test a gap of 1.2 eV gave ZnO the wrong strongest line. They grow fast as a gap narrows, so any error in the gap shows in them, and a laser of 2.33 eV that is near the real gap, or above it, gives other strengths, by resonance.", "Polar modes are given at their transverse frequencies, with only the Raman area that is scattered within about 15 cm⁻¹ of those. Their longitudinal and oblique waves scatter at other frequencies, up to 392 cm⁻¹, and are left out of the lines, the total and the shares.", "The remaining notes are on the crystal's structure and ground state.", "Learned potentials relaxed some other structures of this formula and put them higher, and DFT didn't calculate them, so one may still be lower."]}, "run_times": {"this_property": ["r²SCAN DFPT Γ-point phonons, permittivity and Born charges with their ground state (7 atoms, 75 k-points, 7×7×7 k-mesh for the density and further k-points of its own for the field's response): 49 s on 16 vCPUs (AMD EPYC).", "r²SCAN DFPT Raman tensors and χ⁽²⁾ with their ground state (7 atoms, 4×4×4 k-mesh, 7×7×7 k-mesh for the density and further k-points of its own for the field's response): 2.1 min on 16 vCPUs (AMD EPYC).", "Together these used 47 vCPU-minutes."]}}